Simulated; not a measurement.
{"formula": "BaSmCuS3", "space_group": "Cmcm", "property": "Seebeck coefficient against doping and temperature", "of": {"carriers": "holes"}, "method": {"name": "Boltzmann equation at a constant relaxation time, on r²SCAN's bands with spin–orbit coupling", "program": "VASP 6.6.1 and BoltzTraP2 26.3.1", "known_error": "In our only tests with gaps over 1 eV in r²SCAN, on three oxides and TiCoSb, whose gaps reach 2.2 eV, it fell short of all 14 measured coefficients, typically by a third."}, "notes": ["The bands are VASP's, with its own PAW files, since our DFT code can't give spin–orbit coupling with the PAW files that we made to hold 4f in the core. So their gap without the coupling can differ from the ground state's.", "BoltzTraP2 interpolated the bands from 161 k-points that symmetry leaves distinct, and misses further points near the edges by about 2 meV.", "Each mass is that of one parabolic band with as many holes and the same conductivity or Seebeck coefficient.", "The values without an axis are for grains of all orientations side by side.", "While one sign of carrier conducts, the coefficient depends on how the relaxation time changes with energy, and not on its length. The second set of values has scattering in proportion to the density of states, which in doped crystals missed measurements by more, nearly always falling short, and sometimes had the wrong sign.", "Doping only moves the Fermi level in the static crystal's bands, which is crude at 10²¹ per cm³. Phonon drag and polarons are left out, and whether the crystal can be so doped or so heated isn't calculated.", "The remaining notes are on the crystal's structure and ground state.", "Sm is calculated as trivalent, with its 4f electrons held in the core, so their moment and levels are left out. Its PAW file is pslibrary's, regenerated with an added f projector that was set by agreement with VASP.", "Sm's empty 4f level may really lie below the conduction band, and narrow the gap.", "r²SCAN puts Cu's and Ag's filled d levels too high, so such a compound's gap is typically 0.6 to 1.1 eV too narrow, and can close."], "caution": "Some of these results are doubtful; see the notes after them.", "structure": {"cell": {"a": 4.057, "b": 13.561, "c": 10.436}, "sites": [["Ba", "4c", 0, 0.2557, 0.25], ["Sm", "4a", 0, 0, 0], ["Cu", "4c", 0, 0.5317, 0.25], ["S", "4c", 0, 0.9331, 0.25], ["S", "8f", 0, 0.367, 0.5693]], "relaxed_in": "r²SCAN", "starting_structure": "a calculated one from the Open Quantum Materials Database"}, "values": {"net_doping_per_cm3": [1e+18, 1e+19, 1e+20, 1e+21], "seebeck_coefficient_microvolt_per_K": {"300 K": [525, 331, 171, 74], "600 K": [669, 471, 283, 126], "900 K": [734, 540, 345, 166]}, "seebeck_coefficient_with_scattering_by_density_of_states_microvolt_per_K": {"300 K": [430, 237, 73, 18], "600 K": [554, 357, 170, 44], "900 K": [614, 434, 241, 79]}, "seebeck_coefficient_by_axis_microvolt_per_K": {"a": {"300 K": [508, 314, 154, 82], "600 K": [662, 465, 279, 137], "900 K": [738, 545, 351, 177]}, "b": {"300 K": [536, 342, 182, 77], "600 K": [678, 481, 291, 126], "900 K": [734, 541, 345, 160]}, "c": {"300 K": [559, 365, 198, 60], "600 K": [675, 477, 284, 107], "900 K": [727, 531, 335, 149]}}, "conductivity_over_relaxation_time_1e18_per_ohm_m_s": {"300 K": [0.025, 0.25, 2.2, 16], "600 K": [0.018, 0.18, 1.7, 13], "900 K": [0.013, 0.13, 1.3, 11]}, "conductivity_over_relaxation_time_by_axis_1e18_per_ohm_m_s": {"a": {"300 K": [0.045, 0.44, 3.6, 22], "600 K": [0.028, 0.28, 2.6, 20], "900 K": [0.021, 0.21, 2.0, 17]}, "b": {"300 K": [0.013, 0.13, 1.2, 9.9], "600 K": [0.01, 0.1, 1.0, 8.3], "900 K": [0.0079, 0.079, 0.77, 6.6]}, "c": {"300 K": [0.018, 0.18, 1.8, 15], "600 K": [0.015, 0.15, 1.5, 11], "900 K": [0.011, 0.11, 1.1, 8.8]}}, "undoped_seebeck_coefficient_microvolt_per_K": {"900 K": -453}, "undoped_seebeck_coefficient_with_scattering_by_density_of_states_microvolt_per_K": {"900 K": -754}, "undoped_seebeck_coefficient_by_axis_microvolt_per_K": {"a": {"900 K": -478}, "b": {"900 K": -506}, "c": {"900 K": -333}}, "undoped_conductivity_over_relaxation_time_1e18_per_ohm_m_s": {"900 K": 0.0014}, "undoped_conductivity_over_relaxation_time_by_axis_1e18_per_ohm_m_s": {"a": {"900 K": 0.0024}, "b": {"900 K": 0.00097}, "c": {"900 K": 0.00095}}, "undoped_carriers_of_each_sign_per_cm3": {"900 K": 2.5e+16}, "fermi_level_below_the_valence_band_top_eV": {"300 K": [-0.09, -0.03, 0.05, 0.17], "600 K": [-0.26, -0.14, -0.01, 0.15], "900 K": [-0.46, -0.29, -0.1, 0.1]}, "conductivity_mass_in_electron_masses": {"300 K": [1.1, 1.1, 1.3, 1.8], "600 K": [1.6, 1.6, 1.7, 2.1], "900 K": [2.1, 2.1, 2.2, 2.6]}, "seebeck_mass_in_electron_masses": {"300 K": [1.3, 1.3, 1.6, 2.5], "600 K": [1.9, 2.0, 2.1, 2.4], "900 K": [2.2, 2.2, 2.3, 2.4]}, "highest_power_factor_over_relaxation_time_1e10_W_per_m_K2_s": {"300 K": 9.3, "600 K": 22, "900 K": 30}, "doping_at_that_power_factor_per_cm3": {"300 K": 6e+20, "600 K": 7e+20, "900 K": 9e+20}, "seebeck_coefficient_at_that_power_factor_microvolt_per_K": {"300 K": 96, "600 K": 150, "900 K": 171}, "with_a_coefficient_of_at_least_100_microvolt_per_K": {"highest_power_factor_over_relaxation_time_1e10_W_per_m_K2_s": {"300 K": 9.3}, "doping_at_that_power_factor_per_cm3": {"300 K": 5e+20}, "seebeck_coefficient_at_that_power_factor_microvolt_per_K": {"300 K": 101}}, "gap_of_these_bands_eV": 1.37}, "ground_state": {"method": "r²SCAN", "program": "our DFT code", "energy_above_hull_meV_per_atom": 0, "magnetic_order_without_4f_moments": "none"}, "notes_on_the_results": {"notes": ["The bands have a gap of 1.37 eV, against a gap of 1.38 eV without spin–orbit coupling. The 4f electrons of Sm are held in the core. That leaves out their moments, which would scatter the carriers, and their levels, which may lie in the gap and trap them.", "Within 0.3 eV of their top, the valence bands have maxima at Γ (one valley), at Γ (one valley, 0.07 eV lower), at Γ (one valley, 0.12 eV lower) and at the zone-boundary point k = (0, 0, 0.5) (one valley, 0.25 eV lower). Here k is in the reciprocal axes of the conventional cell. Valleys with a barrier of under 15 meV between them count as one.", "At 900 K and light doping, the undoped crystal's own electrons and holes shrink the second set's values, which then hang on the gap.", "The undoped values hang on the gap, and the coefficient above all on the assumption that electrons and holes have the same relaxation time. At 900 K they hold only for a perfect crystal, since a real one's defects can outnumber so few carriers. At 300 and 600 K the gap is too wide for the sums to give them.", "The highest power factor is sought among the dopings of 10¹⁷ to 10²¹ per cm³ that give the coefficient the carriers' own sign, and leave the Fermi level within 0.5 eV of the gap. At 300 K its coefficient is under 100 μV/K in size, so the carriers' own conduction of heat would leave a poor thermoelectric.", "The remaining notes are on the crystal's structure and ground state.", "Learned potentials relaxed some other structures of this formula and put them higher, and DFT didn't calculate them, so one may still be lower."]}, "run_times": {"this_property": ["VASP, r²SCAN single point, 2 runs (12 atoms): 72 s (24 k-points, light settings) and 3.9 min (80 k-points) on 4 vCPUs (AMD EPYC).", "VASP, r²SCAN single point with band energies (12 atoms, 48 k-points, bands at 96 k-points): 6.4 min on 16 vCPUs (AMD EPYC).", "VASP, r²SCAN+SOC single point with band energies, 3 runs (12 atoms, 48 k-points): from 26 min (bands at 34 k-points) to 42 min (bands at 85 k-points) on 16 vCPUs (AMD EPYC), summing to 99 min.", "BoltzTraP2, band interpolation and Boltzmann transport (12 atoms, 11 bands, 161 irreducible k-points): 5 s on 4 vCPUs (AMD EPYC).", "BoltzTraP2, band interpolation and search for valleys (12 atoms, 11 bands, 161 irreducible k-points): 3 s on 4 vCPUs (AMD EPYC).", "Together these used 28 vCPU-hours."]}}